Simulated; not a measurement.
{"series": "Wurtzites with 2 Mg on cation sites, in a cell of 48 formula units, stress-free", "what_changes": "the host", "about": "These values are gathered from the members' own records, and the series may have further members that aren't given here. A pair of members is compared in the methods that have both. The methods disagree on it if two put it in opposite orders, each by more than any stated margin, and it's otherwise too close to tell if one is within that margin. Signs are counted likewise. A percentage is null where the mean size is within the margin. Agreement between methods doesn't show that they're right.", "quantities": [{"quantity": "the wurtzite phase's gap, in eV", "methods_and_checks": ["DFT, from structures that the learned potential PET-MAD proposed. Each semilocal functional has its own relaxations, and any other method is a single point on those of r²SCAN+rVV10. The gap counts a defect's level. The nearest checks against measurements follow. The HSE06 gap, against AlScN, AlBN, AlYN and ZnMgO films: 12% off on 13 values (mark 10%); the changes are 39% off; 7 of 8 go the right way. This missed our marks."], "members": [{"member": "ZnO", "r²SCAN+rVV10": 1.31, "r²SCAN": 1.36, "PBEsol": 0.81, "LDA": 0.91, "HSE06": 2.66}, {"member": "BeO", "r²SCAN+rVV10": 8.13, "r²SCAN": 8.14, "PBEsol": 7.13, "LDA": 7.51, "HSE06": 9.21}, {"member": "ZnS", "r²SCAN+rVV10": 2.82, "r²SCAN": 2.82, "PBEsol": 2.19, "LDA": 2.23, "HSE06": 3.53}], "agreement": {"margin": 0.03, "all methods": {"on_each_member's_sign": {"agree": 3, "disagree": 0}, "on_each_pair's_order": {"agree": 3, "disagree": 0}}, "r²SCAN against r²SCAN+rVV10": {"on_each_member's_sign": {"agree": 3, "disagree": 0}, "on_each_pair's_order": {"agree": 3, "disagree": 0}, "mean_difference": 0.02, "mean_absolute_difference_as_percent_of_the_mean_size": 0.5, "mean_absolute_difference_in_changes_between_members_as_percent_of_their_mean_size": 0.7}, "PBEsol against r²SCAN+rVV10": {"on_each_member's_sign": {"agree": 3, "disagree": 0}, "on_each_pair's_order": {"agree": 3, "disagree": 0}, "mean_difference": -0.71, "mean_absolute_difference_as_percent_of_the_mean_size": 17.4, "mean_absolute_difference_in_changes_between_members_as_percent_of_their_mean_size": 7.3}, "LDA against r²SCAN+rVV10": {"on_each_member's_sign": {"agree": 3, "disagree": 0}, "on_each_pair's_order": {"agree": 3, "disagree": 0}, "mean_difference": -0.537, "mean_absolute_difference_as_percent_of_the_mean_size": 13.1, "mean_absolute_difference_in_changes_between_members_as_percent_of_their_mean_size": 3.2}, "HSE06 against r²SCAN+rVV10": {"on_each_member's_sign": {"agree": 3, "disagree": 0}, "on_each_pair's_order": {"agree": 3, "disagree": 0}, "mean_difference": 1.05, "mean_absolute_difference_as_percent_of_the_mean_size": 25.6, "mean_absolute_difference_in_changes_between_members_as_percent_of_their_mean_size": 9.4}}}, {"quantity": "the barrier to uniform reversal by the layered hexagonal structure, in meV per formula unit", "methods_and_checks": ["DFT, from structures that the learned potential PET-MAD proposed. Each semilocal functional has its own relaxations, and any other method is a single point on those of r²SCAN+rVV10. A barrier is its top over the starting state, so it leaves out the larger climb from any lower structure on the way. Barriers have no measured values. The nearest checks against measurements follow, for r²SCAN+rVV10. The steepest slope of a uniform reversal's energy against its polarisation, in stress-free cells, against alloy films' coercive fields: 4.0 times as large on 9 values (mark 50%). This missed our marks. In clamped AlScN it's 6 times. Films switch by nuclei and moving walls. That slope's relative changes, against those of coercive fields: the changes are 39% off; 12 of 14 go the right way. This met our marks."], "members": [{"member": "ZnO", "r²SCAN+rVV10": 99.9, "r²SCAN": 111.1, "PBEsol": 113.8, "LDA": 115.6, "HSE06": 123.7}, {"member": "BeO", "note": "Its own record lists a doubt. In r²SCAN the band by the layered hexagonal structure settled on another way than in r²SCAN+rVV10, so its top (265.0 meV per formula unit) isn't counted as this route's barrier.", "r²SCAN+rVV10": 285.3, "PBEsol": 288.7, "LDA": 321.4, "HSE06": 259.3}, {"member": "ZnS", "r²SCAN+rVV10": 336.6, "r²SCAN": 335.1, "PBEsol": 327.1, "LDA": 346.6, "HSE06": 323.3}], "agreement": {"margin": 2.0, "all methods": {"on_each_member's_sign": {"agree": 3, "disagree": 0}, "on_each_pair's_order": {"agree": 3, "disagree": 0}}, "PBEsol against r²SCAN+rVV10": {"on_each_member's_sign": {"agree": 3, "disagree": 0}, "on_each_pair's_order": {"agree": 3, "disagree": 0}, "mean_difference": 2.6, "mean_absolute_difference_as_percent_of_the_mean_size": 3.7, "mean_absolute_difference_in_changes_between_members_as_percent_of_their_mean_size": 9.9}, "LDA against r²SCAN+rVV10": {"on_each_member's_sign": {"agree": 3, "disagree": 0}, "on_each_pair's_order": {"agree": 3, "disagree": 0}, "mean_difference": 20.6, "mean_absolute_difference_as_percent_of_the_mean_size": 8.6, "mean_absolute_difference_in_changes_between_members_as_percent_of_their_mean_size": 11.0}, "HSE06 against r²SCAN+rVV10": {"on_each_member's_sign": {"agree": 3, "disagree": 0}, "on_each_pair's_order": {"agree": 3, "disagree": 0}, "mean_difference": -5.17, "mean_absolute_difference_as_percent_of_the_mean_size": 8.7, "mean_absolute_difference_in_changes_between_members_as_percent_of_their_mean_size": 21.0}, "r²SCAN against r²SCAN+rVV10": {"on_each_member's_sign": {"agree": 2, "disagree": 0}, "on_each_pair's_order": {"agree": 1, "disagree": 0}, "mean_difference": 4.85, "mean_absolute_difference_as_percent_of_the_mean_size": 2.9, "mean_absolute_difference_in_changes_between_members_as_percent_of_their_mean_size": 5.4}}}, {"quantity": "the barrier on the lowest free path found, in meV per formula unit", "methods_and_checks": ["DFT, from structures that the learned potential PET-MAD proposed. Each semilocal functional has its own relaxations, and any other method is a single point on those of r²SCAN+rVV10. A barrier is its top over the starting state, so it leaves out the larger climb from any lower structure on the way. On a free path the rows of atoms needn't reverse in step, so its barrier depends on the cell's size. The main method is r²SCAN+rVV10. The other methods have only the saddle that is highest in the main one. Barriers have no measured values. The nearest checks against measurements follow, for r²SCAN+rVV10. The steepest slope of a uniform reversal's energy against its polarisation, in stress-free cells, against alloy films' coercive fields: 4.0 times as large on 9 values (mark 50%). This missed our marks. In clamped AlScN it's 6 times. Films switch by nuclei and moving walls. That slope's relative changes, against those of coercive fields: the changes are 39% off; 12 of 14 go the right way. This met our marks."], "members": [{"member": "ZnO", "r²SCAN+rVV10": 64.0, "r²SCAN": 58.8, "PBEsol": 56.9, "LDA": 64.4, "HSE06": 52.4}, {"member": "BeO", "r²SCAN+rVV10": 52.3, "r²SCAN": 48.6, "PBEsol": 50.6, "LDA": 56.6, "HSE06": 46.0}, {"member": "ZnS", "r²SCAN+rVV10": 84.1, "r²SCAN": 77.3, "PBEsol": 77.0, "LDA": 86.0, "HSE06": 70.2}], "agreement": {"margin": 2.0, "all methods": {"on_each_member's_sign": {"agree": 3, "disagree": 0}, "on_each_pair's_order": {"agree": 3, "disagree": 0}}, "r²SCAN against r²SCAN+rVV10": {"on_each_member's_sign": {"agree": 3, "disagree": 0}, "on_each_pair's_order": {"agree": 3, "disagree": 0}, "mean_difference": -5.23, "mean_absolute_difference_as_percent_of_the_mean_size": 7.8, "mean_absolute_difference_in_changes_between_members_as_percent_of_their_mean_size": 9.7}, "PBEsol against r²SCAN+rVV10": {"on_each_member's_sign": {"agree": 3, "disagree": 0}, "on_each_pair's_order": {"agree": 3, "disagree": 0}, "mean_difference": -5.3, "mean_absolute_difference_as_percent_of_the_mean_size": 7.9, "mean_absolute_difference_in_changes_between_members_as_percent_of_their_mean_size": 17.0}, "LDA against r²SCAN+rVV10": {"on_each_member's_sign": {"agree": 3, "disagree": 0}, "on_each_pair's_order": {"agree": 3, "disagree": 0}, "mean_difference": 2.2, "mean_absolute_difference_as_percent_of_the_mean_size": 3.3, "mean_absolute_difference_in_changes_between_members_as_percent_of_their_mean_size": 12.3}, "HSE06 against r²SCAN+rVV10": {"on_each_member's_sign": {"agree": 3, "disagree": 0}, "on_each_pair's_order": {"agree": 3, "disagree": 0}, "mean_difference": -10.6, "mean_absolute_difference_as_percent_of_the_mean_size": 15.9, "mean_absolute_difference_in_changes_between_members_as_percent_of_their_mean_size": 23.9}}}, {"quantity": "the polarisation that reverses by the layered hexagonal structure, in μC/cm²", "methods_and_checks": ["DFT, from structures that the learned potential PET-MAD proposed. Each semilocal functional has its own relaxations, and any other method is a single point on those of r²SCAN+rVV10. The nearest checks against measurements follow, for r²SCAN+rVV10. The polarisation, against the remanent one of AlScN, AlBN, AlYN, AlGdN, GaScN and ZnMgO films: 7% off on 15 values (mark 10%); the changes are 37% off; 6 of 6 go the right way. This met our marks."], "members": [{"member": "ZnO", "r²SCAN+rVV10": 85.1, "r²SCAN": 84.6, "PBEsol": 85.3, "LDA": 87.9}, {"member": "BeO", "r²SCAN+rVV10": 121.6, "r²SCAN": 121.1, "PBEsol": 120.9, "LDA": 123.6}, {"member": "ZnS", "r²SCAN+rVV10": 63.8, "r²SCAN": 63.2, "PBEsol": 64.0, "LDA": 65.7}], "agreement": {"margin": 0.3, "all methods": {"on_each_member's_sign": {"agree": 3, "disagree": 0}, "on_each_pair's_order": {"agree": 3, "disagree": 0}}, "r²SCAN against r²SCAN+rVV10": {"on_each_member's_sign": {"agree": 3, "disagree": 0}, "on_each_pair's_order": {"agree": 3, "disagree": 0}, "mean_difference": -0.533, "mean_absolute_difference_as_percent_of_the_mean_size": 0.6, "mean_absolute_difference_in_changes_between_members_as_percent_of_their_mean_size": 0.2}, "PBEsol against r²SCAN+rVV10": {"on_each_member's_sign": {"agree": 3, "disagree": 0}, "on_each_pair's_order": {"agree": 3, "disagree": 0}, "mean_difference": -0.1, "mean_absolute_difference_as_percent_of_the_mean_size": 0.4, "mean_absolute_difference_in_changes_between_members_as_percent_of_their_mean_size": 1.6}, "LDA against r²SCAN+rVV10": {"on_each_member's_sign": {"agree": 3, "disagree": 0}, "on_each_pair's_order": {"agree": 3, "disagree": 0}, "mean_difference": 2.23, "mean_absolute_difference_as_percent_of_the_mean_size": 2.5, "mean_absolute_difference_in_changes_between_members_as_percent_of_their_mean_size": 1.6}}}]}